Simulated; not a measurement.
{"formula": "CuTi2O2(PO4)2", "space_group": "P2_1/c", "property": "effective masses", "method": {"name": "r²SCAN without spin–orbit coupling or phonons, as the bare bands' conductivity masses, averaged over each edge's carriers at 300 K", "program": "The DFT code and BoltzTraP2 26.3.1"}, "notes": ["A carrier's mass is the harmonic mean over directions.", "The distance to the next band is the least at one k-point, among the states within 0.1 eV of the edge.", "The moments are held in their order, which a real crystal may have lost at 300 K. Another order, even of nearly the same energy, can halve or double a heavy mass.", "Values are capped at 50 mₑ. A heavier mass is only rough, and the interpolation's noise can make it far too light.", "Coordinates of k are in the reciprocal axes of the conventional cell.", "The remaining notes are on the crystal's structure and ground state.", "A crystal with this formula and space group has been made, but this one began from another, predicted structure, and needn't have the same arrangement of atoms.", "r²SCAN can choose the wrong magnetic order, or give one to a crystal that really has none."], "caution": "Some of these results are doubtful; see the notes after them.", "structure": {"cell": {"a": 7.257, "b": 7.068, "c": 7.476, "beta": 117.89}, "sites": [["Cu", "2a", 0, 0, 0], ["Ti", "4e", 0.2628, 0.2205, 0.7969], ["P", "4e", 0.251, 0.6328, 0.002], ["O", "4e", 0.0577, 0.7374, 0.3976], ["O", "4e", 0.2246, 0.1534, 0.002], ["O", "4e", 0.2418, 0.5201, 0.1726], ["O", "4e", 0.2502, 0.4994, 0.8405], ["O", "4e", 0.4432, 0.7398, 0.5895]], "relaxed_in": "r²SCAN", "starting_structure": "a calculated one from the Open Quantum Materials Database"}, "values": {"electron_mass_mₑ": 25, "electron_masses_by_direction_mₑ": {"along b": 15, "along c": 21, "normal to the bc plane": "over 50"}, "electron_density_of_states_mass_mₑ": 13, "effective_density_of_conduction_states_at_300_K_per_cm3": 1.2e+21, "conduction_bottom_at": "zone-boundary point k = (0.5, 0, −0.5)", "distance_to_the_next_conduction_band_of_its_spin_eV": 1.17, "hole_mass_mₑ": 47, "hole_masses_by_direction_mₑ": {"along c": 22, "along b": "over 50", "normal to the bc plane": "over 50"}, "hole_density_of_states_mass_mₑ": 22, "effective_density_of_valence_states_at_300_K_per_cm3": 2.6e+21, "valence_top_at": "zone-boundary point k = (0, 0, 0.5)", "distance_to_the_next_valence_band_of_its_spin_eV": 0.31}, "ground_state": {"method": "r²SCAN", "program": "dft", "energy_above_hull_meV_per_atom": 0, "magnetic_order": "antiferromagnetic", "kind_of_order_is_decided_in_this_method": false}, "notes_on_the_results": {"notes": ["Electrons, whose edge lies at the zone-boundary point k = (0.5, 0, −0.5): 14.7 mₑ along b, 20.7 along c and 240 normal to the bc plane, with a harmonic mean of 24.9. Their density-of-states mass, with all bands and valleys, is 13.0 mₑ. At the edge's own wavevector, the next band of its spin lies 1.32 eV higher. Among the states within 0.1 eV of the edge, that vertical distance falls to about 1.17 eV.", "The valence band comes within 0.02 eV of its top at the zone-boundary point k = (0.5, 0, −0.5) too.", "Holes, whose edge lies at the zone-boundary point k = (0, 0, 0.5): 22.2 mₑ along c, 60 along b and 460 normal to the bc plane, with a harmonic mean of 47.1. Their band comes within 0.02 eV of that edge at the zone-boundary point k = (0.5, 0, −0.5), where the gap counts as direct. Their density-of-states mass, with all bands and valleys, is 21.8 mₑ. At the edge's own wavevector, the next band of its spin lies 0.40 eV lower. Among the states within 0.1 eV of the edge, that vertical distance falls to about 0.31 eV.", "HSE06 puts the valence top at Γ, so the holes' masses may differ from these.", "The gap of these bands, 1.49 eV, is well under HSE06's, 4.02, but HSE06 can overstate the gaps of such compounds, so either may be the nearer.", "The remaining notes are on the crystal's structure and ground state.", "The magnetic order is undecided, since the lowest states are too close to rank with confidence.", "The gap depends on the order: in r²SCAN and on the same k-points, another state, with a net moment of 1.0 μB per formula unit, has a gap that is 0.08 eV narrower.", "Without a U, the gap in r²SCAN of a compound with moments on an open d shell can be several times too narrow."], "on_the_method": {"known_error": "We have no test on magnets or on bands as narrow as its electrons' and holes', whose masses depend strongly on the functional, and whose real carriers often hop as small polarons."}}, "run_times": {"this_property": ["r²SCAN single point with band energies, 5 runs (30 atoms, 120 k-points, spin-polarised): from 35 s (bands at 1 k-point) to 93 s (bands at 320 k-points) on 16 vCPUs (AMD EPYC), summing to 5.1 min.", "BoltzTraP2, band interpolation and Boltzmann transport (30 atoms, 6 bands, 114 irreducible k-points): 4 s on 4 vCPUs (AMD EPYC).", "Together these used 82 vCPU-minutes."]}}